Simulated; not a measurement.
{"reaction": "[VO(H₂O)₅]²⁺ + C₄H₄O₆²⁻ ⇌ [VO(C₄H₄O₆)(H₂O)₃] + 2 H₂O", "what": "Binding of C₄H₄O₆²⁻, to give V(IV) with 1 × L-tartrate, at a net charge of 0", "ligand": {"name": "L-tartrate", "as_a_neutral_molecule": "C₄H₆O₆", "SMILES_without_its_movable_protons,_and_with_its_donors_numbered": "[O-:2]C(=[O:3])[C@H]([O-:1])[C@@H]([O-:6])C([O-:4])=[O:5]"}, "about": "An equilibrium in water at 25 °C and infinite dilution, of the sort that decides what wet etches, cleans and polishes dissolve and keep in solution. A complex here has one central atom, and is given in its lowest form found, with whatever number of bound waters that has. Ions and ligands are crossed to fill series, so many of these species would really precipitate, polymerise or react further, or form too slowly to be seen, and none of that is considered.", "series": ["Binding of C₄H₄O₆²⁻, to give M(IV) with 1 × L-tartrate, at a net charge of 0", "Binding of L, with a charge of −2, to give V(IV) with 1 × L, at a net charge of 0", "Binding of C₄H₄O₆²⁻, to give V(IV) with n × L-tartrate, at a net charge of +2 − 2n"], "method": {"solvent": "There are two models of the water, both inside a continuum. The fuller one gives each solute 12 explicit outer waters, beyond any that are bound to its centre. The other has no outer waters. The continuum has no hydrogen bonds, and hydrates small or highly charged ions too weakly, so without outer waters a reaction that neutralises charge is often too favourable by many powers of ten.", "structures": "The learned potential OrbMol-v2, with a cheap continuum and corrections from DFT, searched the number of bound waters, the donors, the protons' places, the shape and the conformation. The lowest forms were then relaxed in B3LYP-D4 by PySCF, in C-PCM water with SMD's radii, with def2-SVP on H to F, def2-TZVP on heavier atoms (less the main groups' f functions), and diffuse functions on N, chalcogens and halogens. They were ranked by their free energy in ωB97M-V, the main method, less 8 kJ/mol for each bound water, which is our estimate of its gain from outer waters. The lowest was given outer waters, as were any close second and any likely form with one or two more bound waters, which may last only among outer ones. The lowest of those was then taken, by that method and the potential's vibrations, or by DFT's own where those were in doubt. It's used in every method. The model with no outer waters uses the form from which that cluster was begun, which needn't be its own lowest. Except under its clusters, a species is described below as it is with no outer waters.", "outer_waters": "The learned potential searched about 250 arrangements of the outer waters on that form, and B3LYP-D4 relaxed the whole of the likeliest cluster in which the solute keeps its protons and ligands. Its vibrations are from one-sided differences of DFT's forces, less the potential's estimate of their anharmonic error. A solute X has the chemical potential of X(H₂O)₁₂, less that of (H₂O)₁₂ at a twelfth of the liquid's concentration. One minimum so stands for the liquid's many arrangements. Bound waters may come off as it relaxes, which leaves more than 12 outer ones, and those further ones are subtracted at water's own chemical potential. The solute's conformation isn't searched again among the waters, so it may keep an inner hydrogen bond that they would really open. A free ligand, or an ion with only water's ligands, usually has the mean of two or three independent searches. Any CCSD(T) value with outer waters is ωB97M-V's, plus what CCSD(T) changes in the reaction without them, in which each proton is for this counted as H₃O⁺ less H₂O. There is none if a species has another form among the waters.", "free_energies": "All methods share the terms for nuclear motion: a rigid rotor with B3LYP-D4's unscaled harmonic vibrations, from differences of its forces, with Grimme's free-rotor entropy for modes under about 100 cm⁻¹. Small imaginary wavenumbers, which waters' nearly free turns often give, count as real. The terms include the spin's multiplicity and the symmetry number, which for a complex and its clusters is that of its donors on the nearest ideal polyhedron, halved if it's chiral and its ligand isn't. A linear complex has the whole molecule's, if that is larger. Other forms, conformers and orbital degeneracy aren't counted. Solutes are at 1 mol/L, and water is the pure liquid.", "energies": "Final energies are single points by PySCF, in the def2-TZVPD basis with density fitting, in SMD's continuum of water at 25 °C, with SMD18's radii for Br and I and at least 2 Å for each metal. Elements past Kr have def2's scalar-relativistic core potentials, and there is no other relativity, no spin–orbit coupling and no counterpoise correction. The second continuum is C-PCM, with 1.2 times the van der Waals radii (1.32 Å for H, and at least 2.4 Å for metals) and no surface tensions. The values in a vacuum are on the same structures. There most ions with two or more negative charges don't bind their last electrons, which only the basis holds in. Open shells are unrestricted. Several fillings of the centre's open shell were tried where its levels lie close.", "water": "With outer waters, a water molecule's chemical potential is the step from (H₂O)₁₂ to (H₂O)₁₃, by the means of about 16 searches of each. Without them, it's that of one molecule in the continuum, at 55.34 mol/L.", "properties": "Charges, spins and Wiberg's bond orders are of ωB97M-V's orbitals in SMD, in intrinsic atomic orbitals that are built on the free atoms' Hartree–Fock orbitals. The frontier levels are that calculation's too, where the lowest empty one is often a diffuse state, and the dipole is about the centre of mass.", "tests": "Of 464 species that were searched again with twice the starts, 13 came out over 14 kJ/mol lower with outer waters, which is 2.5 powers of ten in a constant, and 13 as much higher. The largest fall was 25 kJ/mol. Of 925 searches of outer waters on ions that had several, 1 ended over 25 kJ/mol above their middle one, or the lower of two. Such a stray is left out, but wouldn't be noticed in a complex with a ligand, which nearly always has only one. In 189 reactions with no outer waters, ωB97M-V/def2-QZVPPD was 2.9 kJ/mol from the main method on average (4.2% of their free energies' mean size). In 189 reactions with no outer waters, ωB97M-V by Psi4 was 0.9 kJ/mol from the main method on average (1.3% of their free energies' mean size).", "runs": "The runs below include those on rival forms, whose warnings needn't apply to the forms that are used."}, "doubts": ["Some of these results are doubtful; see the notes after them."], "results": [{"model": "with 12 outer waters", "equation": "[VO(H₂O)₅]²⁺ + C₄H₄O₆²⁻ ⇌ [VO(C₄H₄O₆)(H₂O)₃] + 2 H₂O", "known_error": "Against 553 binding constants that were measured, or follow from measured constants, ωB97M-V's values with 12 outer waters were 2.5 powers of ten off on average (50% of their mean size), with a mean error of +1.8. The other methods' average misses were: PBE0-D3(BJ) 3.3, r²SCAN-D4 2.9, CCSD(T) 2.5 (on 131). Between like-charged cases that differ only in the ion or the ligand, the 2741 changes were off by 67% of their measured mean size, and 92% of the 1754 of a power of ten or more had the right sign. Within one oxidation state, the 2708 changes were off by 67% of their measured mean size, and 92% of the 1736 of a power of ten or more had the right sign. The check of ωB97M-V, whose marks were 2 powers of ten, 50% and 85%, was missed. For the 80 with a ligand that we class, like this one, as binding by three or more donors, the mean error was +6.2, with a standard deviation of 4.0. For the 77 with this case's charges, the mean error was +2.1, with a standard deviation of 2.1. For the 6 with this ion, the mean error was +0.5, with a standard deviation of 1.4. For the 13 with this ligand, the mean error was +1.7, with a standard deviation of 2.1.", "scatter": "Independent searches of one solute's outer waters scatter by about 6 kJ/mol, which here is a standard deviation of about 1.3 in the value.", "log₁₀ K of binding": {"ωB97M-V": 8.4, "PBE0-D3(BJ)": 10.6, "r²SCAN-D4": 10.2}, "agreement": "The 3 methods agree in sign, and span 2.2, or 26% of ωB97M-V's value. They share the structures and the model of the water, whose errors aren't in that spread."}, {"model": "with no outer waters", "equation": "[VO(H₂O)₅]²⁺ + C₄H₄O₆²⁻ ⇌ [VO(C₄H₄O₆)(H₂O)₃] + 2 H₂O", "known_error": "Against 553 binding constants that were measured, or follow from measured constants, ωB97M-V's values with no outer waters were 9.3 powers of ten off on average (185% of their mean size), with a mean error of +9.3. The other methods' average misses were: PBE0-D3(BJ) 10.0, r²SCAN-D4 10.1, LC-ωPBE-D3(BJ) 10.4, CCSD(T) 9.1 (on 188). Between like-charged cases that differ only in the ion or the ligand, the 2741 changes were off by 121% of their measured mean size, and 93% of the 1754 of a power of ten or more had the right sign. Within one oxidation state, the 2708 changes were off by 120% of their measured mean size, and 93% of the 1736 of a power of ten or more had the right sign. The check of ωB97M-V, whose marks were 2 powers of ten, 50% and 85%, was missed. For the 80 with a ligand that we class, like this one, as binding by three or more donors, the mean error was +16.8, with a standard deviation of 9.9. For the 77 with this case's charges, the mean error was +10.2, with a standard deviation of 3.4. For the 6 with this ion, the mean error was +13.8, with a standard deviation of 3.5. For the 13 with this ligand, the mean error was +6.7, with a standard deviation of 3.4.", "log₁₀ K of binding": {"ωB97M-V": 15.6, "PBE0-D3(BJ)": 17.1, "r²SCAN-D4": 17.4, "LC-ωPBE-D3(BJ)": 16.0}, "agreement": "The 4 methods agree in sign, and span 1.8, or 12% of ωB97M-V's value. They share the structures and the model of the water, whose errors aren't in that spread.", "in_another_continuum": {"ωB97M-V in C-PCM": 25.2}}], "free_energy's_parts_kJ_per_mol": {"ωB97M-V energy in a vacuum": -1607.0, "ωB97M-V SMD solvation": 1521.0, "B3LYP-D4 nuclear motion, with spin and symmetry": -3.1, "total with no outer waters": -89.0, "ωB97M-V change to the model with outer waters": 41.3, "total with 12 outer waters": -47.7}, "species": [{"species": "[VO(H₂O)₅]²⁺", "spin": "doublet", "spins_tried": ["doublet"], "ωB97M-V_⟨S²⟩": 0.769, "coordination_number": 6, "shape": "octahedral", "opposite_each_other": ["H₂O and H₂O", "H₂O and H₂O", "H₂O and O"], "bonds_to_the_centre": [{"donor": "O", "B3LYP-D4_lengths_Å": [1.573], "ωB97M-V_bond_orders": [2.19]}, {"donor": "H₂O", "B3LYP-D4_lengths_Å": [2.045, 2.05, 2.056, 2.06, 2.234], "ωB97M-V_bond_orders": [0.35, 0.34, 0.34, 0.34, 0.18]}], "ωB97M-V_charges_e": {"V": 1.46, "H₂O, on average": 0.19, "O": -0.43}, "ωB97M-V_spin_on_the_centre": 1.16, "most_positive_proton": {"on": "O", "ωB97M-V_charge_e": 0.454, "B3LYP-D4_bond_length_Å": 0.973}, "ωB97M-V_levels_eV": {"highest filled": -10.952, "lowest empty": -0.241}, "ωB97M-V_dipole_D": 12.25, "ωB97M-V_SMD_solvation_energy_kJ_per_mol": -1002.0, "B3LYP-D4_zero_point_energy_kJ_per_mol": 335.9, "symmetry_number": 4, "searched": {"relaxations by the learned potential": 396, "constitutions ranked by DFT": 13, "forms that DFT began to relax": 12}, "other_forms": [{"form": "[VO(H₂O)₄]²⁺", "spin": "doublet", "shape": "square pyramidal", "donors": {"H₂O": 4, "O": 1}, "free_energy_above_it_with_no_outer_waters_kJ_per_mol": {"ωB97M-V": 27.4, "PBE0-D3(BJ)": 23.2, "r²SCAN-D4": 28.2, "LC-ωPBE-D3(BJ)": 22.7}}], "its_clusters_with_outer_waters": [{"hydrogen_bonds_given_to_the_outer_waters": 10, "hydrogen_bonds_taken_from_them": 0, "ωB97M-V_charge_on_them_e": 0.78, "B3LYP-D4_bonds_to_the_centre_Å": {"O": [1.588], "H₂O": [2.02, 2.03, 2.058, 2.071, 2.228]}, "ωB97M-V_chemical_potential_less_that_with_no_outer_waters_kJ_per_mol": -55.7}, {"hydrogen_bonds_given_to_the_outer_waters": 9, "hydrogen_bonds_taken_from_them": 1, "ωB97M-V_charge_on_them_e": 0.7, "B3LYP-D4_bonds_to_the_centre_Å": {"O": [1.583], "H₂O": [2.028, 2.031, 2.039, 2.042, 2.388]}, "ωB97M-V_chemical_potential_less_that_with_no_outer_waters_kJ_per_mol": -37.8}, {"hydrogen_bonds_given_to_the_outer_waters": 10, "hydrogen_bonds_taken_from_them": 2, "ωB97M-V_charge_on_them_e": 0.74, "B3LYP-D4_bonds_to_the_centre_Å": {"O": [1.584], "H₂O": [2.012, 2.02, 2.05, 2.074, 2.325]}, "ωB97M-V_chemical_potential_less_that_with_no_outer_waters_kJ_per_mol": -48.5}]}, {"species": "C₄H₄O₆²⁻", "spin": "singlet", "the_ligands'_movable_protons_are_on": {"alcohol O": 2}, "most_positive_proton": {"on": "O", "ωB97M-V_charge_e": 0.388, "B3LYP-D4_bond_length_Å": 0.979}, "ωB97M-V_most_negative_donor's_charge_e": -0.76, "ωB97M-V_levels_eV": {"highest filled": -9.441, "lowest empty": 1.04}, "ωB97M-V_dipole_D": 1.06, "ωB97M-V_SMD_solvation_energy_kJ_per_mol": -818.2, "B3LYP-D4_zero_point_energy_kJ_per_mol": 233.3, "symmetry_number": 2, "searched": {"relaxations by the learned potential": 220, "constitutions ranked by DFT": 2, "forms that DFT began to relax": 2}, "its_clusters_with_outer_waters": [{"hydrogen_bonds_given_to_the_outer_waters": 0, "hydrogen_bonds_taken_from_them": 10, "ωB97M-V_charge_on_them_e": -0.6, "ωB97M-V_chemical_potential_less_that_with_no_outer_waters_kJ_per_mol": -13.2}, {"hydrogen_bonds_given_to_the_outer_waters": 0, "hydrogen_bonds_taken_from_them": 9, "ωB97M-V_charge_on_them_e": -0.59, "ωB97M-V_chemical_potential_less_that_with_no_outer_waters_kJ_per_mol": -13.2}, {"hydrogen_bonds_given_to_the_outer_waters": 0, "hydrogen_bonds_taken_from_them": 9, "ωB97M-V_charge_on_them_e": -0.6, "ωB97M-V_chemical_potential_less_that_with_no_outer_waters_kJ_per_mol": -10.6}]}, {"species": "[VO(C₄H₄O₆)(H₂O)₃]", "spin": "doublet", "spins_tried": ["doublet"], "ωB97M-V_⟨S²⟩": 0.764, "coordination_number": 6, "shape": "distorted octahedral", "opposite_each_other": ["H₂O and O", "H₂O and alcohol O of C₄H₄O₆", "H₂O and carboxyl O of C₄H₄O₆"], "bonds_to_the_centre": [{"donor": "alcohol O of C₄H₄O₆", "B3LYP-D4_lengths_Å": [1.906], "ωB97M-V_bond_orders": [0.58]}, {"donor": "carboxyl O of C₄H₄O₆", "B3LYP-D4_lengths_Å": [1.97], "ωB97M-V_bond_orders": [0.46]}, {"donor": "O", "B3LYP-D4_lengths_Å": [1.598], "ωB97M-V_bond_orders": [2.01]}, {"donor": "H₂O", "B3LYP-D4_lengths_Å": [2.112, 2.113, 2.331], "ωB97M-V_bond_orders": [0.28, 0.28, 0.15]}], "ωB97M-V_charges_e": {"V": 1.41, "C₄H₄O₆": -1.22, "O": -0.57, "H₂O, on average": 0.13}, "ωB97M-V_spin_on_the_centre": 1.12, "the_ligands'_movable_protons_are_on": {"alcohol O": 1, "carboxyl O": 1}, "most_positive_proton": {"on": "O", "ωB97M-V_charge_e": 0.444, "B3LYP-D4_bond_length_Å": 0.971}, "ωB97M-V_levels_eV": {"highest filled": -9.59, "lowest empty": 0.47}, "ωB97M-V_dipole_D": 18.28, "ωB97M-V_SMD_solvation_energy_kJ_per_mol": -237.5, "B3LYP-D4_zero_point_energy_kJ_per_mol": 449.1, "symmetry_number": 1, "searched": {"relaxations by the learned potential": 264, "constitutions ranked by DFT": 32, "forms that DFT began to relax": 9}, "other_forms": [{"form": "[VO(C₄H₄O₆)(H₂O)₂]", "spin": "doublet", "shape": "square pyramidal", "donors": {"carboxyl O of C₄H₄O₆": 1, "alcohol O of C₄H₄O₆": 1, "O": 1, "H₂O": 2}, "the_ligands'_movable_protons_are_on": {"alcohol O": 1, "carboxyl O": 1}, "free_energy_above_it_with_no_outer_waters_kJ_per_mol": {"ωB97M-V": -3.7, "PBE0-D3(BJ)": -5.6, "r²SCAN-D4": -1.4, "LC-ωPBE-D3(BJ)": -7.2}}], "B3LYP-D4_harmonic_wavenumbers_cm⁻¹": "70i 46 67 73 99 112 128 139 146 168 180 189 209 237 242 252 257 298 305 320 326 338 343 375 410 426 452 474 542 549 583 611 639 651 670 769 793 829 857 901 923 952 988 1004 1063 1120 1215 1257 1305 1320 1338 1359 1390 1494 1552 1586 1608 1683 1757 2816 3036 3113 3454 3732 3738 3777 3810 3812 3813", "B3LYP-D4_atoms_Å": "V 0.000 0.000 0.000; O 0.170 1.931 0.356; C 0.622 2.677 -0.606; O 0.732 3.899 -0.543; C 1.016 1.889 -1.868; O 0.754 0.519 -1.672; C 2.498 2.115 -2.200; O 3.267 1.791 -1.041; C 2.974 1.226 -3.367; O 2.527 -0.018 -3.370; O 3.763 1.627 -4.205; H 0.420 2.288 -2.709; H 2.656 3.164 -2.487; O -1.557 -0.239 -0.269; O 0.523 -2.013 -0.366; O 2.253 -0.171 0.573; O -0.093 -0.333 2.084; H 4.193 2.050 -1.166; H 1.797 -0.092 -2.662; H 1.404 -2.233 -0.017; H -0.086 -2.696 -0.039; H 2.757 0.489 0.043; H 2.468 0.013 1.500; H 0.318 -1.147 2.420; H 0.244 0.387 2.644", "forms_compared_with_outer_waters": {"about": "Each is from its own search, and as DFT left it. Their free energies are by ωB97M-V and the learned potential's vibrations, and are unsure by about 10 kJ/mol. ", "forms": [{"form": "[VO(C₄H₄O₆)(H₂O)₃]", "spin": "doublet", "shape": "octahedral", "donors": {"carboxyl O of C₄H₄O₆": 1, "alcohol O of C₄H₄O₆": 1, "O": 1, "H₂O": 3}, "the_ligands'_movable_protons_are_on": {"alcohol O": 1, "carboxyl O": 1}, "free_energy_kJ_per_mol": 0}, {"form": "[VO(C₄H₄O₆)(H₂O)₂]", "spin": "doublet", "shape": "trigonal bipyramidal", "donors": {"carboxyl O of C₄H₄O₆": 1, "alcohol O of C₄H₄O₆": 1, "O": 1, "H₂O": 2}, "the_ligands'_movable_protons_are_on": {"alcohol O": 1, "carboxyl O": 1}, "free_energy_kJ_per_mol": 10}]}, "its_clusters_with_outer_waters": [{"hydrogen_bonds_given_to_the_outer_waters": 6, "hydrogen_bonds_taken_from_them": 5, "ωB97M-V_charge_on_them_e": 0.19, "B3LYP-D4_bonds_to_the_centre_Å": {"alcohol O of C₄H₄O₆": [1.908], "carboxyl O of C₄H₄O₆": [2.02], "O": [1.601], "H₂O": [2.055, 2.104, 2.393]}, "ωB97M-V_chemical_potential_less_that_with_no_outer_waters_kJ_per_mol": -36.4}], "the_first_cluster's_B3LYP-D4_atoms_Å": "V 0.000 0.000 0.000; O 0.496 1.904 0.459; C 0.755 2.669 -0.543; O 0.950 3.890 -0.450; C 0.809 1.957 -1.901; O 0.455 0.614 -1.749; C 2.221 2.104 -2.511; O 3.218 1.482 -1.727; C 2.256 1.497 -3.914; O 3.211 0.598 -4.110; O 1.482 1.810 -4.797; H 0.106 2.487 -2.570; H 2.437 3.177 -2.636; O -1.596 0.069 0.096; O 0.184 -1.947 -0.628; O 2.372 -0.273 0.160; O 0.302 -0.613 1.990; H 3.681 2.156 -1.142; H 3.718 0.519 -3.269; H 0.421 -2.574 0.106; H 0.823 -2.112 -1.380; H 2.743 0.291 -0.560; H 2.624 0.162 1.009; H 0.442 -1.593 2.043; H 1.115 -0.215 2.403; O 1.800 5.717 -2.303; H 1.326 6.541 -2.119; H 1.402 5.047 -1.698; O 2.620 0.501 2.718; H 2.520 1.435 3.005; H 3.361 0.049 3.181; O 4.392 3.180 -0.119; H 4.382 4.090 -0.516; H 3.840 3.244 0.676; O 4.591 -1.268 3.434; H 4.417 -1.819 4.213; H 4.286 -1.807 2.666; O 4.361 5.602 -1.338; H 4.527 6.366 -0.765; H 3.442 5.730 -1.685; O 0.900 -3.217 1.613; H 0.639 -4.082 2.010; H 1.882 -3.193 1.551; O 1.540 2.979 2.926; H 1.938 3.814 2.600; H 1.068 2.634 2.140; O 2.284 5.298 1.531; H 1.806 4.840 0.805; H 3.180 5.436 1.186; O 3.539 -2.544 1.185; H 4.109 -3.052 0.588; H 3.203 -1.780 0.656; O -0.213 -0.825 -3.910; H -0.034 -0.225 -3.137; H 0.020 -0.299 -4.690; O 1.743 -2.353 -2.760; H 2.536 -1.796 -2.721; H 1.119 -1.858 -3.348; O 0.063 -5.588 2.708; H 0.381 -6.372 2.232; H 0.363 -5.722 3.622"}], "notes_on_the_results": {"doubts": ["[VO(H₂O)₅]²⁺: In a cluster with outer waters: It has an imaginary wavenumber of 115i cm⁻¹, which was counted as real, so it may not be a minimum."]}, "run_times": ["a search by a learned potential (OrbMol-v2, with a cheap continuum), with single points by B3LYP-D4 in C-PCM water in PySCF, 3 runs (3 to 20 atoms): 18 to 168 s each on 8 vCPUs (AMD EPYC, Intel Xeon).", "relaxation of the likeliest forms by B3LYP-D4 in C-PCM water, in PySCF, 4 runs (14 to 17 atoms): 79 to 589 s each on 8 vCPUs (AMD EPYC).", "a search by a learned potential (OrbMol-v2, with a cheap continuum), with single points and forces by B3LYP-D4 in C-PCM water in PySCF (17 atoms): 227 s on 8 vCPUs (AMD EPYC).", "relaxation of the likeliest forms by B3LYP-D4 in C-PCM water, in PySCF (3 atoms): 17 s on 4 vCPUs (AMD EPYC).", "vibrations by B3LYP-D4 in C-PCM water, in PySCF (3 atoms): 5 s on 4 vCPUs (AMD EPYC).", "def2-TZVPD single points in PySCF, in four functionals in SMD water, and in ωB97M-V also in C-PCM and a vacuum, 7 runs (3 to 17 atoms): 11 to 671 s each on 4 vCPUs (AMD EPYC).", "vibrations by B3LYP-D4 in C-PCM water, in PySCF, 6 runs (14 to 25 atoms): 124 to 1,704 s each on 16 vCPUs (AMD EPYC, Intel Xeon).", "a search of outer waters by a learned potential (OrbMol-v2, with a cheap continuum), 8 runs (50 to 61 atoms): 839 to 1,381 s each on 32 vCPUs (AMD EPYC, Intel Xeon).", "relaxation with outer waters by B3LYP-D4 in C-PCM water, in PySCF, 6 runs (50 to 53 atoms): 909 to 2,000 s each on 16 vCPUs (AMD EPYC, Intel Xeon).", "vibrations with outer waters by B3LYP-D4 in C-PCM water, in PySCF, 20 runs (50 to 61 atoms): 1,319 to 4,787 s each on 32 vCPUs (AMD EPYC, Intel Xeon).", "def2-TZVPD single points in PySCF, in three functionals in SMD water, 6 runs (50 to 53 atoms): 1,059 to 1,956 s each on 16 vCPUs (AMD EPYC, Intel Xeon).", "a search by a learned potential (OrbMol-v2, with a cheap continuum), with single points by B3LYP-D4 in C-PCM water in PySCF (14 atoms): 129 s on 16 vCPUs (AMD EPYC).", "a search by a learned potential (OrbMol-v2, with a cheap continuum), with single points and forces by B3LYP-D4 in C-PCM water in PySCF (28 atoms): 1,803 s on 16 vCPUs (AMD EPYC).", "relaxation of the likeliest forms by B3LYP-D4 in C-PCM water, in PySCF (28 atoms): 2,187 s on 16 vCPUs (Intel Xeon).", "def2-TZVPD single points in PySCF, in four functionals in SMD water, and in ωB97M-V also in C-PCM and a vacuum, 2 runs (22 to 25 atoms): 1,128 to 1,356 s each on 8 vCPUs (AMD EPYC).", "relaxation with outer waters by B3LYP-D4 in C-PCM water, in PySCF, 2 runs (58 to 61 atoms): 1,730 to 2,539 s each on 32 vCPUs (AMD EPYC).", "def2-TZVPD single points in PySCF, in three functionals in SMD water, 2 runs (58 to 61 atoms): 1,580 to 2,432 s each on 32 vCPUs (AMD EPYC, Intel Xeon)."]}